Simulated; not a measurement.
{"formula": "Zr2Cu", "space_group": "I4/mmm", "property": "surface energy and work function", "of": {"face": "(0 0 1)", "termination": "Zr, with Cu at 1.72 Å beneath it as cut"}, "method": {"name": "r²SCAN on a slab", "program": "dft", "known_error": "In our r²SCAN tests, work functions were 0.2 eV too low on average and up to 0.7 (37 faces of 16 crystals), and five elements' mean surface energies within 21% of measurement; compounds' are untested."}, "notes": ["The surface stress is rough: in our test on one face of a metal, it went from 0.8 to 1.9 N/m with the mesh and the thickness.", "The cut breaks 38.6 Zr–Zr (3.13 Å) bonds per nm², for the two new faces together.", "The slab is bare and stoichiometric. A learned potential (PET-OMat) chose its cut and starting positions, from which r²SCAN relaxed it. A reconstruction may have been missed, and no other thickness was tried."], "caution": "The crystal's structure or ground state is in some doubt; see the notes after the results.", "structure": {"cell": {"a": 3.218, "c": 11.191}, "sites": [["Zr", "4e", 0, 0, 0.3463], ["Cu", "2a", 0, 0, 0]], "relaxed_in": "r²SCAN", "starting_structure": "a measured one from the Crystallography Open Database", "slab": {"atoms": 9, "thickness_A": 16.8, "surface_cell": {"a": 3.22, "b": 3.22, "gamma": 90.0}}}, "values": {"surface_energy_J_per_m2": 2.3, "work_function_eV": 3.85, "tensile_surface_stress_averaged_over_directions_N_per_m": 3.0, "outer_atoms_move_out_from_slab_middle_A": {"Zr": -0.1}}, "ground_state": {"method": "r²SCAN", "program": "dft", "energy_above_hull_meV_per_atom": 0, "magnetic_order": "none"}, "notes_on_the_results": {"notes": ["Another cut of this face gives 1.77 J/m².", "The remaining notes are on the crystal's structure and ground state.", "Learned potentials relaxed some other structures of this formula and put them higher, and DFT didn't calculate them, so one may still be lower."]}, "run_times": {"this_property": ["The learned potential PET-OMat, first guess at the structure, which DFT may not use (3 atoms): 8 s on 4 vCPUs (AMD EPYC).", "The learned potential PET-OMat, screening and relaxations of candidate slabs, 3 runs (at most 112 atoms): from 26 s (1 face) to 75 s (13 faces) on 16 vCPUs, summing to 2.1 min.", "r²SCAN relaxation in a fixed cell, 5 runs (cell with vacuum): from 13 s (9 atoms, 144 k-points, 5 steps) to 86 s (30 atoms, 48 k-points, 9 steps) on 16 vCPUs (AMD EPYC), summing to 3.5 min.", "r²SCAN single point, 5 runs: from 27 s (6 atoms, 1,836 k-points) to 59 s (15 atoms, 153 k-points, cell with vacuum) on 16 vCPUs (AMD EPYC), summing to 3.3 min.", "r²SCAN single point, 5 runs: from 27 s (3 atoms, 3,468 k-points) to 47 s (3 atoms, 3,213 k-points) on 4 vCPUs (AMD EPYC), summing to 3.1 min.", "Together these used 2.6 vCPU-hours.", "These runs were for 5 cuts of its faces together."]}}